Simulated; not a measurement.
{"formula": "RuSi", "space_group": "P2_13", "property": "a dopant's or impurity's charge states, levels and formation energy", "of": {"defect": "interstitial Mn"}, "series": ["Guests between the atoms in RuSi (P2_13)", "Mn between the atoms in different crystals"], "results": {"r²SCAN": {"method": {"name": "r²SCAN supercell at one k-point, searched from several starting structures in PBEsol, corrected for its size, and set against HSE06's band edges, with the energies of the states that are stable or nearly so from a larger supercell of 160 atoms at four k-points", "program": "VASP 6.6.1 for the supercells and the alignment of the band edges, and our DFT code for the host's permittivities, gap in HSE06 and competing phases, with our own scripts for the search, the relaxations and the size correction", "known_error": "As it's run here, against 10 measured levels of interstitials (all in Si or Ge), this method was 0.08 eV off on average, or 7% of the gap (18% at worst), where guessing mid-gap is 27% off. Any that it didn't find in the gap (2) count as at its edge. That passed our mark. For impurities of all sorts it missed our pass mark in Ge, since it lacked over a fifth of the levels and it often mistook the change from one guest to another: 29 levels were 24% of the gap off on average, and mostly too high. The tests of the method as it's run here weren't blind: the calculation, and our rules for which values count, were refined after results on those cases had been seen, though nothing was fitted to them. Formation energies were checked only for 8 interstitial 3d metals in Si, and were 0.43 eV (16%) from measured ones on average, and mostly too low.", "formation_energies": "They are VASP's, all lowered by 0.12 eV, which is our DFT code's difference from it on single points at a charge of +2, each with its own elements. That is because VASP's PAW files here are lighter."}, "values": {"host_band_gap_in_HSE06_eV": 0.74, "stable_charges": [3, 2, 1, 0, -1], "further_charges_may_be_stable": true, "transition_levels": [{"charges": "+3/+2", "above_valence_band_eV": 0.16, "below_conduction_band_eV": 0.58}, {"charges": "+2/+1", "above_valence_band_eV": 0.38, "below_conduction_band_eV": 0.36}, {"charges": "+1/0", "above_valence_band_eV": 0.41, "below_conduction_band_eV": 0.33}, {"charges": "0/-1", "above_valence_band_eV": 0.55, "below_conduction_band_eV": 0.19}], "formation_energy_with_fermi_level_at_valence_band_top_eV": {"+4": 4.61, "+3": 4.04, "+2": 4.2, "+1": 4.59, "0": 5.0, "-1": 5.54}, "formation_energy_with_fermi_level_in_mid_gap_eV": 4.94, "growth_for_these_energies": {"favours_the_defect": "most", "chemical_potentials_from_elements_at_0_K_eV": {"Mn": -0.49}, "in_equilibrium_with": ["solid MnRuSi (structure from our own calculations)"]}, "unpaired_electrons": {"+3": 0, "+2": null, "+1": null, "0": null, "-1": 4}, "capture_of_a_carrier": {"charge_before": -1, "captures": "hole", "zero_phonon_line_eV": 0.55, "relaxation_energy_eV": null, "mean_phonon_energy_meV": null, "huang_rhys_factor": null, "classical_barrier_to_nonradiative_capture_eV": null, "emission_peak_if_radiative_eV": null, "emission_width_at_300_K_eV": null}}, "bader_charges": {"method": "Bader's partition of r²SCAN's density in our DFT code, on VASP's structures and spins, in units of e. They are usually much smaller than formal charges.", "by_the_cell's_charge": {"+3": {"guest": -0.74, "nearest_neighbours": [{"element": "Ru", "count": 4, "mean_charge": -0.62, "in_the_perfect_crystal": -0.77}, {"element": "Si", "count": 3, "mean_charge": 1.03, "in_the_perfect_crystal": 0.77}]}, "+2": {"guest": -0.07, "nearest_neighbours": [{"element": "Ru", "count": 4, "mean_charge": -0.73, "in_the_perfect_crystal": -0.77}, {"element": "Si", "count": 3, "mean_charge": 0.83, "in_the_perfect_crystal": 0.77}]}, "+1": {"guest": -0.7, "nearest_neighbours": [{"element": "Ru", "count": 4, "mean_charge": -0.68, "in_the_perfect_crystal": -0.77}, {"element": "Si", "count": 3, "mean_charge": 0.98, "in_the_perfect_crystal": 0.77}]}, "0": {"guest": -0.4, "nearest_neighbours": [{"element": "Ru", "count": 3, "mean_charge": -0.74, "in_the_perfect_crystal": -0.77}, {"element": "Si", "count": 3, "mean_charge": 0.86, "in_the_perfect_crystal": 0.77}]}, "−1": {"guest": -0.68, "nearest_neighbours": [{"element": "Ru", "count": 3, "mean_charge": -0.73, "in_the_perfect_crystal": -0.77}, {"element": "Si", "count": 3, "mean_charge": 0.91, "in_the_perfect_crystal": 0.77}]}}}, "second_code": {"method": "Our DFT code repeated the stable states in r²SCAN as single points on VASP's structures and spins, with its own PAW files and its own energies of the elements. It then searched each for a lower electronic state, with the spin free and the atoms held. The structures, the band edges, any change in a larger supercell and any hydrogen-like estimate are taken from the first calculation, so those aren't checked.", "levels_above_valence_band": {"(+3/+2)": {"VASP_eV": 0.16, "dft_eV": 0.15, "difference_as_percent_of_the_gap": -1.5}, "(+2/+1)": {"VASP_eV": 0.38, "dft_eV": 0.41, "difference_as_percent_of_the_gap": 3.8}, "(+1/0)": {"VASP_eV": 0.41, "dft_eV": 0.39, "difference_as_percent_of_the_gap": -2.3}, "(0/−1)": {"VASP_eV": 0.55, "dft_eV": 0.55, "difference_as_percent_of_the_gap": -0.3}}, "formation_energy_from_the_elements_in_mid_gap": {"VASP_eV": 4.57, "dft_eV": 4.46, "difference_as_percent": -2.5}, "search_by_charge": {"+3": "It found no state more than 0.05 eV lower.", "+2": "It found no state more than 0.05 eV lower.", "+1": "It found no state more than 0.05 eV lower.", "0": "It found no state more than 0.05 eV lower.", "−1": "It found no state more than 0.05 eV lower."}}}, "HSE06": {"method": {"name": "HSE06 supercell at one k-point, with the atoms relaxed from where r²SCAN left them after a search in PBEsol, and also from where the other hybrid did, and corrected for its size, with r²SCAN's changes of energy in a larger supercell of 160 atoms at four k-points", "program": "Our DFT code, after the semilocal runs in VASP 6.6.1, with our own scripts for the search, the relaxations and the size correction", "known_error": "As it's run here, against 9 measured levels of interstitials (all in Si or Ge), this method was 0.13 eV off on average, or 12% of the gap (28% at worst), where guessing mid-gap is 26% off. Any that it didn't find in the gap (2) count as at its edge. That missed our pass mark, since it lacked over a fifth of the levels. It gave no value for 1 more. For impurities of all sorts it missed our pass mark in Ge, since it lacked over a fifth of the levels and it often mistook the change from one guest to another: 30 levels were 24% of the gap off on average, and mostly too high. The tests of the method as it's run here weren't blind: the calculation, and our rules for which values count, were refined after results on those cases had been seen, though nothing was fitted to them."}, "values": {"host_band_gap_eV": 0.74, "stable_charges": [2, 1, 0, -1], "transition_levels": [{"charges": "+2/+1", "above_valence_band_eV": 0.28, "below_conduction_band_eV": 0.46}, {"charges": "+1/0", "above_valence_band_eV": 0.31, "below_conduction_band_eV": 0.43}, {"charges": "0/-1", "above_valence_band_eV": 0.63, "below_conduction_band_eV": 0.11}], "capture_of_a_carrier": {"charge_before": 1, "captures": "electron", "zero_phonon_line_eV": 0.43, "relaxation_energy_eV": 0.07, "mean_phonon_energy_meV": null, "huang_rhys_factor": null, "classical_barrier_to_nonradiative_capture_eV": null, "emission_peak_if_radiative_eV": 0.35, "emission_width_at_300_K_eV": 0.14}}}, "DD-RSH-CAM": {"method": {"name": "DD-RSH-CAM supercell at one k-point, with the atoms relaxed from where r²SCAN left them after a search in PBEsol, and also from where the other hybrid did, and corrected for its size, with r²SCAN's changes of energy in a larger supercell of 160 atoms at four k-points", "program": "Our DFT code, after the semilocal runs in VASP 6.6.1, with our own scripts for the search, the relaxations and the size correction", "known_error": "As it's run here, against 9 measured levels of interstitials (all in Si or Ge), this method was 0.23 eV off on average, or 20% of the gap (54% at worst), and mostly too high, where guessing mid-gap is 26% off. Any that it didn't find in the gap (2) count as at its edge. That missed our pass mark, since it lacked over a fifth of the levels. It gave no value for 1 more. For impurities of all sorts it missed our pass mark in Ge, since it lacked over a fifth of the levels and it often mistook the change from one guest to another: 30 levels were 23% of the gap off on average, and mostly too high. The tests of the method as it's run here weren't blind: the calculation, and our rules for which values count, were refined after results on those cases had been seen, though nothing was fitted to them."}, "values": {"host_band_gap_eV": 0.47, "stable_charges": [2, 1, 0, -1], "transition_levels": [{"charges": "+2/+1", "above_valence_band_eV": 0.17, "below_conduction_band_eV": 0.29}, {"charges": "+1/0", "above_valence_band_eV": 0.21, "below_conduction_band_eV": 0.26}, {"charges": "0/-1", "above_valence_band_eV": 0.24, "below_conduction_band_eV": 0.23}], "capture_of_a_carrier": {"charge_before": -1, "captures": "hole", "zero_phonon_line_eV": 0.24, "relaxation_energy_eV": null, "mean_phonon_energy_meV": null, "huang_rhys_factor": null, "classical_barrier_to_nonradiative_capture_eV": null, "emission_peak_if_radiative_eV": null, "emission_width_at_300_K_eV": null}}}}, "agreement": "The functionals r²SCAN, HSE06 and DD-RSH-CAM agree that this defect can turn positive (a donor level) or negative (an acceptor level), but not on its charges: in r²SCAN it is stable at a charge of +3, +2, +1, 0 and −1; in HSE06 and DD-RSH-CAM at +2, +1, 0 and −1. A level counts here however deep it is, and needn't dope the crystal. Further charges may be stable in r²SCAN. Of the levels that can be compared, (0/−1) differs most: r²SCAN, HSE06 and DD-RSH-CAM put it 74%, 85% and 51% of the way up their gaps, and differ by 34% of the gap. These results aren't independent: the hybrids start from r²SCAN's structures and spins, or from each other's, and try no other charge, and r²SCAN takes HSE06's band edges. At a charge of +3 their spins differ, with a net moment of 0 μB in r²SCAN, 2 μB in HSE06 and 0 μB in DD-RSH-CAM. At a charge of +1 their spins differ, with a net moment of 2 μB in r²SCAN, 4 μB in HSE06 and 6 μB in DD-RSH-CAM. At a charge of −1 their spins differ, with a net moment of 4 μB in r²SCAN, 4 μB in HSE06 and 6 μB in DD-RSH-CAM.", "formation_energy_from_the_elements_in_mid_gap": {"about": "The guest comes from its element at 0 K, and any atom that it replaces returns to its own, so no compound limits their chemical potentials. The Fermi level is in the middle of HSE06's gap, and each method has its own lowest charge there. The elements have r²SCAN's structures and magnetic orders in each method, but for weak moments and moves worth under 0.05 eV, and any change that r²SCAN found in a larger supercell is added in each. Unless it's noted otherwise, the r²SCAN and rev-vdW-DF2 values are VASP's, shifted by our DFT code's difference from it on single points in r²SCAN. The HSE06 value comes from the same code and supercells as its levels, with no dispersion forces. The rev-vdW-DF2 value comes from single points in VASP on r²SCAN's structures and spins, at each charge within 0.5 eV of the lowest in r²SCAN. HSE06's and rev-vdW-DF2's formation energies haven't been checked against measurements. The charge in mid-gap is +2 in r²SCAN, 0 in HSE06, +1 in rev-vdW-DF2. HSE06's value rests on elemental Mn, and a hybrid is poorly suited to a magnetic metal.", "r²SCAN": {"program": "VASP, shifted towards our DFT code", "charge": 2, "energy_eV": 4.46}, "HSE06": {"program": "our DFT code", "charge": 0, "energy_eV": 4.91, "by_charge_with_fermi_level_at_valence_band_top_eV": {"+2": 4.32, "+1": 4.6, "0": 4.91, "−1": 5.54}}, "rev-vdW-DF2": {"program": "VASP, shifted towards our DFT code", "charge": 1, "energy_eV": 4.07}, "agreement": {"on_the_sign": "they agree", "spread_eV": 0.84, "spread_as_percent_of_the_mean_size": 19}}, "explaining_quantities": {"about": "These are for the first supercell, and the charges that came out stable, except those whose energy is only an estimate. Each functional relaxes from the last one's structure, and stops once it's predicted to gain under 8 meV more (16 in r²SCAN, after its first step), so distances may be a few hundredths of an Å off its own minimum, or still the last one's. One k-point can split bonds that should be equal, by as much as 6% for a soft centre in a narrow gap, and so a splitting of that size doesn't show a real distortion. A guest's move off its site may be false too. Orbitals are Kohn–Sham ones at the supercell's one k-point, which misses the band edges, and count from that functional's own valence-band top with no correction for the cell's charge, so they aren't transition levels. The nearest atoms needn't all be bonded.", "host_band_edges_on_r²SCAN's_structure_with_the_mean_potentials_aligned": {"r²SCAN": {"valence_band_top_eV": 0.0, "conduction_band_bottom_eV": 0.29}, "HSE06": {"valence_band_top_eV": -0.31, "conduction_band_bottom_eV": 0.43}}, "host_static_permittivity_in_r²SCAN_principal_values": [49.6, 49.6, 49.6], "r²SCAN": {"moments_and_shares": "within VASP's atomic spheres", "by_charge": {"+3": {"nearest_atoms_Å": {"Si": [2.08, 2.09, 2.09], "Ru": [2.25, 2.52, 2.52, 2.53]}, "largest_move_of_a_host_atom_Å": 0.42, "the_cell's_moment_μB": 0, "highest_filled_orbital": {"eV": -0.07, "percent_on_the_guest": 12}, "lowest_empty_orbital": {"eV": 0.13, "percent_on_the_guest": 11}}, "+2": {"is_settled": false, "nearest_atoms_Å": {"Si": [2.13, 2.13, 2.13], "Ru": [2.29, 2.57, 2.58, 2.59, 2.64]}, "largest_move_of_a_host_atom_Å": 0.49, "the_cell's_moment_μB": 5, "moment_on_the_guest_μB": 2.63, "highest_filled_orbital": {"eV": 0.0, "percent_on_the_guest": 7}, "lowest_empty_orbital": {"eV": 0.17, "percent_on_the_guest": 3}}, "+1": {"is_settled": false, "nearest_atoms_Å": {"Si": [2.08, 2.09, 2.1], "Ru": [2.26, 2.52, 2.53, 2.54]}, "largest_move_of_a_host_atom_Å": 0.43, "the_cell's_moment_μB": 2, "moment_on_the_guest_μB": 1.05, "highest_filled_orbital": {"eV": 0.04, "percent_on_the_guest": 8}, "lowest_empty_orbital": {"eV": 0.19, "percent_on_the_guest": 3}}, "0": {"is_settled": false, "nearest_atoms_Å": {"Si": [2.11, 2.11, 2.11], "Ru": [2.28, 2.53, 2.56, 2.58]}, "largest_move_of_a_host_atom_Å": 0.46, "the_cell's_moment_μB": 5, "moment_on_the_guest_μB": 2.06, "highest_filled_orbital": {"eV": 0.09, "percent_on_the_guest": 1}, "lowest_empty_orbital": {"eV": 0.22, "percent_on_the_guest": 11}}, "-1": {"nearest_atoms_Å": {"Si": [2.09, 2.09, 2.09], "Ru": [2.25, 2.55, 2.55, 2.57]}, "largest_move_of_a_host_atom_Å": 0.43, "the_cell's_moment_μB": 4, "moment_on_the_guest_μB": 1.28, "highest_filled_orbital": {"eV": 0.11, "percent_on_the_guest": 1}, "lowest_empty_orbital": {"eV": 0.25, "percent_on_the_guest": 2}}}}, "HSE06": {"moments_and_shares": "Hirshfeld's and Voronoi's, in our DFT code", "by_charge": {"+2": {"nearest_atoms_Å": {"Si": [2.16, 2.16, 2.16], "Ru": [2.34, 2.58, 2.59, 2.59, 2.64, 2.65, 2.66]}, "largest_move_of_a_host_atom_Å": 0.51, "the_cell's_moment_μB": 5, "moment_on_the_guest_μB": 3.32, "highest_filled_orbital": {"eV": -0.07, "percent_on_the_guest": 4}, "lowest_empty_orbital": {"eV": 0.59, "percent_on_the_guest": 1}}, "+1": {"nearest_atoms_Å": {"Si": [2.11, 2.11, 2.14], "Ru": [2.36, 2.5, 2.56, 2.59, 2.6]}, "largest_move_of_a_host_atom_Å": 0.52, "the_cell's_moment_μB": 4, "moment_on_the_guest_μB": 2.83, "highest_filled_orbital": {"eV": -0.09, "percent_on_the_guest": 6}, "lowest_empty_orbital": {"eV": 0.59, "percent_on_the_guest": 0}}, "0": {"nearest_atoms_Å": {"Si": [2.12, 2.12, 2.14], "Ru": [2.37, 2.52, 2.58, 2.61, 2.62]}, "largest_move_of_a_host_atom_Å": 0.51, "the_cell's_moment_μB": 5, "moment_on_the_guest_μB": 2.86, "highest_filled_orbital": {"eV": 0.01, "percent_on_the_guest": 1}, "lowest_empty_orbital": {"eV": 0.69, "percent_on_the_guest": 1}}, "-1": {"nearest_atoms_Å": {"Si": [2.09, 2.1, 2.1], "Ru": [2.47, 2.48, 2.48, 2.5]}, "largest_move_of_a_host_atom_Å": 0.39, "the_cell's_moment_μB": 4, "moment_on_the_guest_μB": 2.43, "highest_filled_orbital": {"eV": 0.07, "percent_on_the_guest": 20}, "lowest_empty_orbital": {"eV": 0.73, "percent_on_the_guest": 0}}}}, "DD-RSH-CAM": {"moments_and_shares": "Hirshfeld's and Voronoi's, in our DFT code", "by_charge": {"+2": {"nearest_atoms_Å": {"Si": [2.18, 2.18, 2.18], "Ru": [2.36, 2.58, 2.59, 2.59, 2.64, 2.66, 2.67]}, "largest_move_of_a_host_atom_Å": 0.53, "the_cell's_moment_μB": 5, "moment_on_the_guest_μB": 3.61, "highest_filled_orbital": {"eV": -0.08, "percent_on_the_guest": 2}, "lowest_empty_orbital": {"eV": 0.3, "percent_on_the_guest": 0}}, "+1": {"nearest_atoms_Å": {"Si": [2.18, 2.18, 2.19], "Ru": [2.38, 2.54, 2.54, 2.55, 2.67, 2.69, 2.7]}, "largest_move_of_a_host_atom_Å": 0.52, "the_cell's_moment_μB": 6, "moment_on_the_guest_μB": 3.61, "highest_filled_orbital": {"eV": -0.03, "percent_on_the_guest": 1}, "lowest_empty_orbital": {"eV": 0.34, "percent_on_the_guest": 1}}, "0": {"nearest_atoms_Å": {"Si": [2.18, 2.19, 2.19], "Ru": [2.38, 2.55, 2.56, 2.57, 2.64, 2.68, 2.71]}, "largest_move_of_a_host_atom_Å": 0.54, "the_cell's_moment_μB": 5, "moment_on_the_guest_μB": 3.62, "highest_filled_orbital": {"eV": 0.04, "percent_on_the_guest": 1}, "lowest_empty_orbital": {"eV": 0.37, "percent_on_the_guest": 1}}, "-1": {"nearest_atoms_Å": {"Si": [2.19, 2.19, 2.19], "Ru": [2.38, 2.56, 2.56, 2.56, 2.65, 2.66, 2.7]}, "largest_move_of_a_host_atom_Å": 0.53, "the_cell's_moment_μB": 6, "moment_on_the_guest_μB": 3.61, "highest_filled_orbital": {"eV": 0.03, "percent_on_the_guest": 1}, "lowest_empty_orbital": {"eV": 0.43, "percent_on_the_guest": 1}}}}}, "structure": {"host": {"relaxed_in": "r²SCAN", "relaxed_by": "our DFT code", "cell": {"a": 4.705}, "sites": [["Ru", "4a", 0.1206, 0.1206, 0.1206], ["Si", "4a", 0.4124, 0.4124, 0.4124]], "starting_structure": "a calculated one from the Materials Project"}, "defect_in_r²SCAN": {"supercell_vectors_Å": [[0.0, -4.705, -9.41], [-9.41, 0.0, 4.705], [-4.705, 9.41, 0.0]], "the_16_nearest_atoms_from_the_guest_by_charge_Å": {"+3": [["Si", 1.34, -1.57, 0.22], ["Si", -1.57, 0.27, 1.35], ["Si", 0.19, 1.36, -1.58], ["Ru", 1.29, 1.31, 1.29], ["Ru", -1.1, -2.26, 0.09], ["Ru", 0.09, -1.09, -2.27], ["Ru", -2.27, 0.13, -1.1], ["Ru", 0.12, -1.14, 2.46], ["Ru", 2.46, 0.15, -1.15], ["Ru", -1.16, 2.49, 0.13], ["Si", 3.45, 0.29, 1.11], ["Si", 0.25, 1.11, 3.46], ["Si", 1.09, 3.48, 0.28], ["Si", -2.13, -2.09, -2.12], ["Si", 0.23, -3.64, -1.29], ["Si", -1.3, 0.26, -3.63]], "+2, not settled": [["Si", 1.3, 1.69, -0.11], ["Si", 0.14, -1.31, 1.68], ["Si", -1.7, -0.15, -1.29], ["Ru", 1.32, -1.34, -1.31], ["Ru", -1.14, 2.3, -0.04], ["Ru", 0.05, 1.12, 2.32], ["Ru", -2.33, -0.07, 1.13], ["Ru", 0.12, 1.13, -2.38], ["Ru", 2.4, -0.14, 1.17], ["Ru", -1.16, -2.41, -0.12], ["Si", 3.43, -0.26, -1.05], ["Si", 0.25, -1.08, -3.42], ["Si", 1.06, -3.45, -0.25], ["Si", -2.16, 2.13, 2.16], ["Si", 0.19, 3.68, 1.34], ["Si", -3.7, 1.32, -0.19]], "+1, not settled": [["Si", 1.58, -0.19, 1.35], ["Si", -0.21, -1.32, -1.61], ["Si", -1.35, 1.59, 0.24], ["Ru", -1.34, -1.28, 1.3], ["Ru", 1.09, 2.27, 0.07], ["Ru", 2.26, -0.1, -1.11], ["Ru", -0.11, 1.1, -2.28], ["Ru", 1.15, -2.47, 0.1], ["Ru", -2.47, -0.11, -1.17], ["Ru", -0.15, 1.16, 2.5], ["Si", -1.11, -3.42, 0.25], ["Si", -0.31, -1.07, 3.46], ["Si", -3.48, -0.25, 1.08], ["Si", 2.1, 2.13, -2.13], ["Si", 3.62, 1.3, 0.24], ["Si", 1.28, -0.23, -3.66]], "0, not settled": [["Si", -1.31, 1.63, 0.24], ["Si", -0.14, -1.33, -1.64], ["Si", 1.63, -0.18, 1.33], ["Ru", -1.31, -1.29, 1.34], ["Ru", -0.04, 1.12, -2.27], ["Ru", 1.14, 2.29, 0.1], ["Ru", 2.33, -0.07, -1.12], ["Ru", -2.42, -0.12, -1.14], ["Ru", 1.16, -2.46, 0.13], ["Ru", -0.13, 1.15, 2.5], ["Si", -1.07, -3.42, 0.27], ["Si", -3.44, -0.26, 1.08], ["Si", -0.26, -1.07, 3.47], ["Si", 2.15, 2.14, -2.11], ["Si", -0.21, 3.66, -1.27], ["Si", 1.34, -0.22, -3.66]], "-1": [["Si", -1.32, 1.61, 0.21], ["Si", -0.17, -1.3, -1.64], ["Si", 1.63, -0.16, 1.31], ["Ru", -1.32, -1.26, 1.31], ["Ru", 1.13, 2.29, 0.07], ["Ru", -0.06, 1.13, -2.29], ["Ru", 2.31, -0.06, -1.13], ["Ru", 1.16, -2.47, 0.11], ["Ru", -2.47, -0.1, -1.18], ["Ru", -0.13, 1.17, 2.49], ["Si", -1.09, -3.4, 0.25], ["Si", -0.28, -1.05, 3.45], ["Si", -3.46, -0.24, 1.06], ["Si", 2.13, 2.15, -2.13], ["Si", 3.65, 1.32, 0.22], ["Si", -0.23, 3.67, -1.29]]}}}, "notes": {"on all the methods": ["Charges from +5 to −1 were calculated, in a supercell of 72 atoms whose images lie 10.5 Å apart. There, at one mean-value k-point, away from Γ, VASP relaxed 185 defect structures with PBEsol, and then, with r²SCAN, the best at each charge that the defect held. A relaxation stops, often at its first step in the second functional, once it is predicted to gain under 4 meV more in the first or 8 meV in the second (16 after its first step), and that gain is counted. One that runs out of steps may have up to 50 meV left. The size correction (after Kumagai and Oba) uses a static permittivity of 50. Across a direct gap of only 0.43 eV that permittivity may be too large, and so the correction too small. Of the structures in PBEsol, 132 began from random places, at charges of +4, +3, +2, +1, 0 and −1, and 63 of these came to no usable end. An earlier best structure at each such charge was also relaxed further in PBEsol, towards a tolerance of 0.2 meV. Where PBEsol left other forms near the best there, the lowest few were relaxed in r²SCAN too. That stage, with its finds carried to nearby charges, lowered the first supercell's own state by 0.06 eV at +3.", "Only its likeliest places and some random ones were calculated, so a lower one may have been missed.", "A guest that takes a host atom's site, and leaves that atom between the others, can count as this defect too, but the search often misses such forms. The values aren't compared with those of the two as separate defects, which may cost less.", "Only the nearest neighbours are listed, so longer bonds may be left out.", "Every value leaves out spin–orbit coupling, which in r²SCAN narrows the host's gap by 0.07 eV (25%).", "The host was relaxed with its symmetry kept. On a coarser k-mesh that both codes took, VASP's gap with the supercell's PAW files differs from our DFT code's in HSE06 by −0.002 eV (−0.3%), and in DD-RSH-CAM by −0.002 eV (−0.4%).", "DD-RSH-CAM's share of exact exchange comes from the electronic permittivity in r²SCAN, and wasn't made self-consistent. Fitted to the screening in the random-phase approximation on r²SCAN's bands, its inverse range is 1.54 Å⁻¹.", "The search can still miss a lower structure. In 91 settled defects of a random sample, twelve further random starting structures at each charge that they held lowered the least energy at some Fermi level by over 0.1 eV in 11, in r²SCAN's first supercell. The median of those falls was 0.4 eV (17% of the gap), and the largest 1.9 eV. Counting unstable charges too, 27 of 424 states fell by over 0.1 eV. This record's search had one more round than was tested there, and how often that still misses a structure wasn't measured.", "At a charge of +3, the search's last stage replaced its earlier state, for a gain of under 0.5 eV. That earlier state could still be the lower in a larger supercell or a hybrid.", "To scale any error here, 0.1 eV is 13% of this crystal's gap in HSE06. The tests and other runs of ours that the methods' notes cite mostly used earlier builds of the programs."], "on r²SCAN": ["At a charge of +3, HSE06's search found another spin lower, by up to 0.44 eV. That may not have been run or counted in r²SCAN, so its energy there may be too high, and a level wrong or missing.", "Aligned by the mean electrostatic potential, HSE06's valence-band top lies 0.31 eV below r²SCAN's, and its conduction-band bottom 0.14 eV above r²SCAN's, whose gap is 0.29 eV with the supercell's settings. Unless it is said below, a deep level stays put while those edges move, so its depth changes by that edge's shift.", "With r²SCAN, VASP also relaxed the states that are stable or nearly so in a larger supercell, of 160 atoms whose images lie 14.1 Å apart, and corrected them likewise. That changed their energies by +0.04 eV at +3, −0.02 eV at +2, −0.01 eV at +1, −0.01 eV at 0 and +0.03 eV at −1. In that cell they and the perfect crystal were last relaxed with four k-points in place of one, which by itself changed their energies by up to 0.03 eV. The results include those changes, while the structures and the relaxation that follows a capture are the first cell's. Any other charge takes the change of the nearest one that was repeated. Counting from the valence-band top, the first cell alone gave (+3/+2) at 0.22 eV; (+2/+1) at 0.37 eV; (+1/0) at 0.41 eV; (0/−1) at 0.50 eV.", "At a charge of +3, it has 3 Si at 2.09 Å and 4 Ru at 2.25 to 2.53 Å. At a charge of +2, with five unpaired electrons and 50% of the atoms' spin on one Mn, it has 3 Si at 2.13 Å and 4 Ru at 2.29 to 2.59 Å. At a charge of +1, with two unpaired electrons and 46% of the atoms' spin on one Mn, it has 3 Si at 2.09 Å and 4 Ru at 2.26 to 2.54 Å. At a charge of 0, with five unpaired electrons and 39% of the atoms' spin on one Mn, it has 3 Si at 2.11 Å and 3 Ru at 2.28 to 2.56 Å. At a charge of −1, with four unpaired electrons, it has 3 Si at 2.09 Å and 3 Ru at 2.25 to 2.55 Å.", "From its element at 0 K, whatever else that would form, it costs 0.49 eV less.", "At a charge of −1 the defect can capture a hole from the valence-band top, which frees 0.55 eV. The atoms then move, by 0.9 amu^½ Å in mass-weighted distance. Any error in HSE06's gap passes into these energies. With the atoms held, the captured hole's level lies near its band as the supercell's own run has that, which needn't be at the edge from which these energies count. So it may be mixed with that band's states, which would weaken the forces, and the relaxation energy, the phonons' energy, the Huang–Rhys factor, the barrier and any emission aren't settled. This isn't the light of a transition within Mn's own d or f shells, which wasn't calculated. In our tests of an earlier version of this method in GaN, emission peaks were 0.15 to 0.9 eV too low, or 4 to 26% of its gap. This capture's relaxation rests on one k-point in the first supercell, and has no usable check on more. ", "Where Mn has a partly filled d or f shell, its levels are less sure, since r²SCAN misplaces such a shell. The spin isn't settled, since in the first supercell, with one unpaired electron the charge of +2 lies only about 0.01 eV higher than with five; and with four unpaired electrons the charge of +1 lies only about 0.01 eV higher than with two; and with three unpaired electrons the charge of 0 lies only about 0.01 eV higher than with five. At a charge of +4 a state with one unpaired electron lay lowest in PBEsol, but had some of its charge in a band. So the one that was kept, with three unpaired electrons, may be an excited state, and that charge more stable than it seems. That near the valence-band top, and at so high a charge, (+3/+2) may not lie in the gap at all, given the error of the correction for the cell's size.", "At a charge of +4, where it isn't stable, the last carriers may be the band's own, which only so small a cell holds near the defect. The level (+3/+2) lies inside r²SCAN's own valence band, and would leave the gap if it moved with that edge to HSE06's. The charges +2, +1 and 0 are stable by 0.11 eV at most, which is within this method's error, so they may not all be stable.", "The chemical potentials rest on energies at 0 K in r²SCAN, by our DFT code, of the elements, the host and any competing phases, each relaxed within its symmetry and searched for lower magnetic states in small cells. Those phases were picked from lists of known and predicted crystals by earlier calculations and learned potentials' estimates, so one may have been missed. Unmeasured cells that seem to be only the host with a little of the guest weren't counted.", "The potentials depend on a compound of which our lists have no measured structure. If it isn't really so stable, the defect would usually cost less."], "on HSE06": ["Our DFT code then relaxed the perfect cell and 17 of the defect's structures in HSE06, on the same lattice. The perfect cell's atoms moved by up to 0.02 Å, which gained 0.09 eV, and the defect's structures were given the same moves beforehand. The valence-band top and the gap of 0.74 eV are HSE06's by our DFT code for the crystal's own cell, whose atoms were relaxed likewise, but on a k-mesh and with its symmetry kept. That hardly changed the gap.", "At each structure's end our DFT code searched for a lower electronic state, with the net spin free. The atoms were held in that search, so it can miss a state that is lower only once they have moved. At a charge of +3 the state that counts is that search's, with two unpaired electrons, and lies 0.44 eV below the state with no net spin from which the search began, which is part of its gain on relaxing.", "At a charge of +1 the defect was also relaxed from the structure and spin that it has in DD-RSH-CAM, which gave no clearly lower state that it holds tightly. At a charge of −1 the defect was also relaxed from the structure and spin that it has in DD-RSH-CAM, which gave no clearly lower state that it holds tightly.", "With r²SCAN, VASP also relaxed the states that are stable or nearly so in a larger supercell, of 160 atoms whose images lie 14.1 Å apart, and corrected them likewise. That changed their energies by +0.04 eV at +3, −0.02 eV at +2, −0.01 eV at +1, −0.01 eV at 0 and +0.03 eV at −1. In that cell they and the perfect crystal were last relaxed with four k-points in place of one, which by itself changed their energies by up to 0.03 eV. HSE06 wasn't run in that cell, and its energies at those charges are given the same changes. Any other charge takes the change of the nearest one that was repeated.", "As the Fermi level rises through the gap, the defect's charge goes from +2 to +1, then 0, then −1. (+2/+1) lies 0.28 eV above the valence-band top and 0.46 eV below the conduction-band bottom. (+1/0) lies 0.31 eV above the valence-band top and 0.43 eV below the conduction-band bottom. (0/−1) lies 0.63 eV above the valence-band top and 0.11 eV below the conduction-band bottom.", "Counting from the valence-band top, the study from r²SCAN's energies, in the same gap, has (+3/+2) at 0.16 eV; (+2/+1) at 0.38 eV; (+1/0) at 0.41 eV; (0/−1) at 0.55 eV.", "At a charge of +2, with five unpaired electrons and 66% of the atoms' spin on one Mn, it has 3 Si at 2.16 Å and 5 Ru at 2.34 to 2.64 Å. At a charge of +1, with four unpaired electrons and 69% of the atoms' spin on one Mn, it has 3 Si at 2.11 to 2.14 Å and 3 Ru at 2.36 to 2.56 Å. At a charge of 0, with five unpaired electrons and 56% of the atoms' spin on one Mn, it has 3 Si at 2.13 Å and 3 Ru at 2.37 to 2.58 Å. At a charge of −1, with four unpaired electrons and 57% of the atoms' spin on one Mn, it has 3 Si at 2.09 Å and 4 Ru at 2.47 to 2.50 Å.", "The defect's own relaxation in HSE06 gained 0.11 eV at +4, 0.47 eV at +3, 0.07 eV at +2, 0.12 eV at +1, 0.17 eV at 0 and 0.20 eV at −1.", "At a charge of +1 the defect can capture an electron from the conduction-band bottom, which frees 0.43 eV. The atoms then move, by 1.2 amu^½ Å in mass-weighted distance, and give 0.07 eV to phonons, so the emission peaks at 0.35 eV. They relax too little within the cell for the phonons' energy to be told from noise, but by a classical estimate the band is 0.14 eV wide at half its height at 300 K. As it came, that energy is 31 meV, for a Huang–Rhys factor of 2.4, which is only for information. The two states' parabolas cross 0.43 eV up, which is the classical barrier to capture without light. Any error in HSE06's gap passes into these energies. This isn't the light of a transition within Mn's own d or f shells, which wasn't calculated. With so little relaxation the barrier can't be told from noise either. This hybrid's light, as it's calculated here, wasn't checked against measurement. This capture's relaxation rests on one k-point in the first supercell, and has no usable check on more. ", "Where Mn has a partly filled d or f shell, its levels are less sure, since its starting structures and spins come from semilocal functionals, and a hybrid too can misplace such a shell. That near the valence-band top, and at so high a charge, (+2/+1) may not lie in the gap at all, given the error of the correction for the cell's size.", "The charge +1 is stable by only 0.01 eV, which is within this method's error, so it may not be stable at all. The level (0/−1) lies so near the conduction-band bottom that the charge −1 may not be stable."], "on DD-RSH-CAM": ["Our DFT code then relaxed the perfect cell and 18 of the defect's structures in DD-RSH-CAM, on the same lattice. The perfect cell's atoms moved by up to 0.01 Å, which gained 0.03 eV, and the defect's structures were given the same moves beforehand. The valence-band top and the gap of 0.47 eV are DD-RSH-CAM's by our DFT code for the crystal's own cell, whose atoms were relaxed likewise, but on a k-mesh and with its symmetry kept. That hardly changed the gap. DD-RSH-CAM's share of exact exchange falls from 100% at short range to 3% at long range, which is the inverse of the crystal's electronic permittivity, and is half way between at 0.3 Å. Where a band edge is made of d levels whose shell isn't full, DD-RSH-CAM's gap can be far too wide: by 1 to 3 eV in the monoxides from MnO to NiO (Liu et al., 2020, J. Phys.: Condens. Matter 32, 015502). In our tests it is 0.7 eV too wide in TiO₂, whose shell is empty, and in LiCoO₂, whose cobalt has no moment, it is 6.5 eV where HSE06 gives 4.2.", "At each structure's end our DFT code searched for a lower electronic state, with the net spin free. The atoms were held in that search, so it can miss a state that is lower only once they have moved. At a charge of +3 it found a state 1.14 eV lower, with a net moment of 4.0 μB, which isn't counted, since a carrier is in a band or a wide orbital there, which gains too much by exchange with itself in so small a cell. At a charge of +1 the state that counts is that search's, with six unpaired electrons, and lies 0.26 eV below the state with two unpaired electrons from which the search began, which is part of its gain on relaxing. At a charge of −1 the state that counts is that search's, with six unpaired electrons, and lies 0.04 eV below the state with four unpaired electrons from which the search began, which is part of its gain on relaxing.", "At a charge of +3 the defect was also relaxed from the structure and spin that it has in HSE06, which gave no clearly lower state that it holds tightly. At a charge of +1 the defect was also relaxed from the structure and spin that it has in HSE06, which gave no clearly lower state that it holds tightly. At a charge of −1 the defect was also relaxed from the structure and spin that it has in HSE06, which gave no clearly lower state that it holds tightly.", "With r²SCAN, VASP also relaxed the states that are stable or nearly so in a larger supercell, of 160 atoms whose images lie 14.1 Å apart, and corrected them likewise. That changed their energies by +0.04 eV at +3, −0.02 eV at +2, −0.01 eV at +1, −0.01 eV at 0 and +0.03 eV at −1. In that cell they and the perfect crystal were last relaxed with four k-points in place of one, which by itself changed their energies by up to 0.03 eV. DD-RSH-CAM wasn't run in that cell, and its energies at those charges are given the same changes. Any other charge takes the change of the nearest one that was repeated.", "As the Fermi level rises through the gap, the defect's charge goes from +2 to +1, then 0, then −1. (+2/+1) lies 0.17 eV above the valence-band top and 0.29 eV below the conduction-band bottom. (+1/0) lies 0.21 eV above the valence-band top and 0.26 eV below the conduction-band bottom. (0/−1) lies 0.24 eV above the valence-band top and 0.23 eV below the conduction-band bottom.", "Counting from the valence-band top, the study from r²SCAN's energies, in HSE06's gap of 0.7 eV, has (+3/+2) at 0.16 eV; (+2/+1) at 0.38 eV; (+1/0) at 0.41 eV; (0/−1) at 0.55 eV. That puts (+3/+2) 0.58 eV, (+2/+1) 0.36 eV, (+1/0) 0.33 eV and (0/−1) 0.19 eV below HSE06's conduction-band bottom.", "At a charge of +2, with five unpaired electrons and 70% of the atoms' spin on one Mn, it has 3 Si at 2.18 Å and 5 Ru at 2.36 to 2.64 Å. At a charge of +1, with six unpaired electrons and 59% of the atoms' spin on one Mn, it has 3 Si at 2.18 Å and 4 Ru at 2.38 to 2.55 Å. At a charge of 0, with five unpaired electrons and 57% of the atoms' spin on one Mn, it has 3 Si at 2.19 Å and 5 Ru at 2.38 to 2.64 Å. At a charge of −1, with six unpaired electrons and 49% of the atoms' spin on one Mn, it has 3 Si at 2.19 Å and 6 Ru at 2.38 to 2.66 Å.", "In DD-RSH-CAM some of the charge is in a band at a charge of +4, so that state is left out.", "The defect's own relaxation in DD-RSH-CAM gained 0.05 eV at +3, 0.14 eV at +2, 0.82 eV at +1, 0.39 eV at 0 and 0.63 eV at −1.", "At a charge of −1 the defect can capture a hole from the valence-band top, which frees 0.24 eV. The atoms then move, by 1.1 amu^½ Å in mass-weighted distance. Any error in DD-RSH-CAM's gap passes into these energies. With the atoms held, the captured hole's level lies near its band as the supercell's own run has that, which needn't be at the edge from which these energies count. So it may be mixed with that band's states, which would weaken the forces, and the relaxation energy, the phonons' energy, the Huang–Rhys factor, the barrier and any emission aren't settled. This isn't the light of a transition within Mn's own d or f shells, which wasn't calculated. This hybrid's light, as it's calculated here, wasn't checked against measurement. This capture's relaxation rests on one k-point in the first supercell, and has no usable check on more. ", "Where Mn has a partly filled d or f shell, its levels are less sure, since its starting structures and spins come from semilocal functionals, and a hybrid too can misplace such a shell. That near the valence-band top, and at so high a charge, (+2/+1) may not lie in the gap at all, given the error of the correction for the cell's size.", "The charges +1 and 0 are stable by 0.02 eV at most, which is within this method's error, so they may not all be stable."]}, "run_times": ["HSE06 single point, with a search for lower states, in our DFT code, 2 runs (72 to 73 atoms): 424 to 1,073 s each on 8 vCPUs (AMD EPYC, Intel Xeon).", "HSE06 relaxation, with a search for lower states, in our DFT code, 18 runs (72 to 73 atoms): 212 to 8,406 s each on 8 vCPUs (AMD EPYC, Intel Xeon).", "HSE06 band edges of the host in our DFT code (8 atoms): 9 s on 16 vCPUs (AMD EPYC).", "HSE06 relaxation of the host's own cell in our DFT code (8 atoms): 15 s on 8 vCPUs (AMD EPYC).", "HSE06 band edges of the host in our DFT code (8 atoms): 16 s on 8 vCPUs (Intel Xeon).", "DD-RSH-CAM single point, with a search for lower states, in our DFT code, 2 runs (72 to 73 atoms): 569 to 834 s each on 8 vCPUs (AMD EPYC, Intel Xeon).", "DD-RSH-CAM relaxation, with a search for lower states, in our DFT code, 19 runs (72 to 73 atoms): 203 to 6,455 s each on 8 vCPUs (AMD EPYC, Intel Xeon).", "DD-RSH-CAM band edges of the host in our DFT code (8 atoms): 11 s on 16 vCPUs (AMD EPYC).", "DD-RSH-CAM relaxation of the host's own cell in our DFT code (8 atoms): 20 s on 8 vCPUs (AMD EPYC).", "DD-RSH-CAM band edges of the host in our DFT code (8 atoms): 23 s on 8 vCPUs (AMD EPYC).", "HSE06 single point of a reference in our DFT code (29 atoms): 716 s on 8 vCPUs (AMD EPYC).", "r²SCAN single point, with a search for lower states, in our DFT code, 6 runs (72 to 73 atoms): 119 to 474 s each on 8 vCPUs (AMD EPYC, Intel Xeon).", "r²SCAN single point of a reference in our DFT code (29 atoms): 75 s on 8 vCPUs (AMD EPYC)."]}